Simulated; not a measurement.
{"series": "V at charge +4 in amorphous films", "what_changes": "the film", "about": "These values are gathered from the members' own records, and the series may have further members that aren't given here. A pair of members is compared in the methods that have both. The methods disagree on it if two put it in opposite orders, each by more than any stated margin, and it's otherwise too close to tell if one is within that margin. Signs are counted likewise. A percentage is null where the mean size is within the margin. Agreement between methods doesn't show that they're right.", "quantities": [{"quantity": "the barrier to moving 10 Å from the lowest site, in eV", "methods_and_checks": ["Plane-wave PAW DFT, at Γ, as means over one to four periodic amorphous cells. The cells were quenched by a learned potential, or built by bond switching with an assumed chemistry and annealed by one, and then relaxed by DFT. r²SCAN found the structures. The other methods are single points at its lowest sites and its one or two highest tops, and may themselves prefer others. DD-PBE0 is PBE0 with 1/ε∞ of exact exchange. The guest is one added atom, and a charge is the whole cell's. The barriers missed their check, as singly charged ions' barriers in SiO₂ and As₂Se₃ were about a quarter too low, and most other films and charges are unchecked. Cells scatter by about 20%, and barriers over 2.8 eV are usually too high, as lower chains are missed."], "members": [{"member": "amorphous Ga₂O₃", "note": "r²SCAN's cells give 5.90 and 3.73. Some have doubts on their state or path.", "r²SCAN": 4.81, "r²SCAN+rVV10": 4.81, "PBEsol": 4.41, "HSE06": 4.91, "DD-PBE0": 4.98}, {"member": "amorphous La₂Hf₂O₇", "note": "r²SCAN's cells give 2.93 and 4.51. Some have doubts on their state or path.", "r²SCAN": 3.72, "r²SCAN+rVV10": 3.76, "PBEsol": 3.19, "HSE06": 3.64, "DD-PBE0": 3.67}, {"member": "amorphous La₂O₃", "note": "r²SCAN's cells give 5.32. Some have doubts on their state or path. Cell 2 partly crystallised and is left out, though other metals' means in this film may include it. Cell 3 partly crystallised and is left out, though other metals' means in this film may include it.", "r²SCAN": 5.32, "r²SCAN+rVV10": 5.27, "PBEsol": 5.14, "HSE06": 5.75, "DD-PBE0": 5.72}, {"member": "amorphous Sc₂O₃", "note": "r²SCAN's cells give 4.18 and 3.94. Some have doubts on their state or path.", "r²SCAN": 4.06, "r²SCAN+rVV10": 4.08, "PBEsol": 3.52, "HSE06": 4.12, "DD-PBE0": 4.12}, {"member": "amorphous Ta₂O₅", "note": "r²SCAN's cells give 2.43, 3.31 and 3.07. Some have doubts on their state or path.", "r²SCAN": 2.94, "r²SCAN+rVV10": 2.93, "PBEsol": 2.69, "HSE06": 3.03, "DD-PBE0": 3.02}, {"member": "amorphous Ta₃N₅", "note": "r²SCAN's cells give 2.96 and 3.74.", "r²SCAN": 3.35, "r²SCAN+rVV10": 3.34, "PBEsol": 3.25, "HSE06": 3.41, "DD-PBE0": 3.29}], "agreement": {"margin": 0.15, "all methods": {"on_each_member's_sign": {"agree": 6, "disagree": 0}, "on_each_pair's_order": {"agree": 14, "disagree": 0, "too_close_to_tell": 1}}, "r²SCAN+rVV10 against r²SCAN": {"on_each_member's_sign": {"agree": 6, "disagree": 0}, "on_each_pair's_order": {"agree": 15, "disagree": 0}, "mean_difference": -0.00167, "mean_absolute_difference_as_percent_of_the_mean_size": 0.5, "mean_absolute_difference_in_changes_between_members_as_percent_of_their_mean_size": 3.3}, "PBEsol against r²SCAN": {"on_each_member's_sign": {"agree": 6, "disagree": 0}, "on_each_pair's_order": {"agree": 14, "disagree": 0, "too_close_to_tell": 1}, "mean_difference": -0.333, "mean_absolute_difference_as_percent_of_the_mean_size": 8.3, "mean_absolute_difference_in_changes_between_members_as_percent_of_their_mean_size": 20.5}, "HSE06 against r²SCAN": {"on_each_member's_sign": {"agree": 6, "disagree": 0}, "on_each_pair's_order": {"agree": 15, "disagree": 0}, "mean_difference": 0.11, "mean_absolute_difference_as_percent_of_the_mean_size": 3.4, "mean_absolute_difference_in_changes_between_members_as_percent_of_their_mean_size": 16.2}, "DD-PBE0 against r²SCAN": {"on_each_member's_sign": {"agree": 6, "disagree": 0}, "on_each_pair's_order": {"agree": 15, "disagree": 0}, "mean_difference": 0.1, "mean_absolute_difference_as_percent_of_the_mean_size": 3.4, "mean_absolute_difference_in_changes_between_members_as_percent_of_their_mean_size": 17.9}}}]}